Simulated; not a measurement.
{"formula": "AgCdFeF6", "space_group": "P4_2nm", "property": "band gap", "method": {"name": "HSE06, without phonons or spin–orbit coupling", "program": "dft", "known_error": "In our tests on 44 magnetic insulators of 3d metals, HSE06 missed the measured gap, mostly an edge of absorption, by 0.7 eV on average, and was usually too wide."}, "notes": ["Whether the gap is direct is judged in the zone of the magnetic cell, which is twice as large as the crystal's primitive cell and folds its bands.", "Excitations within a partly filled d shell can absorb light far below this gap.", "The remaining notes are on the crystal's structure and ground state.", "r²SCAN+U can choose the wrong magnetic order, or give one to a crystal that really has none."], "values": {"band_gap_eV": 3.27, "gap_type": "indirect", "least_direct_gap_eV": 3.3, "sizes_of_the_largest_moments_within_atomic_spheres_μB": {"Fe": 4.12}}, "structure": {"cell": {"a": 5.086, "c": 10.074}, "sites": [["Ag", "2a", 0, 0, 0], ["Cd", "2a", 0, 0, 0.3271], ["Fe", "2a", 0, 0, 0.6645], ["F", "4c", 0.1742, 0.1742, 0.5149], ["F", "4c", 0.1948, 0.1948, 0.7992], ["F", "4c", 0.2313, 0.2313, 0.1772]], "relaxed_in": "r²SCAN+U (U = 2.5 eV on Fe)", "starting_structure": "a calculated one from the Alexandria database"}, "ground_state": {"method": "r²SCAN+U", "program": "dft", "energy_above_hull_meV_per_atom": 37, "band_gap_eV": 1.87, "magnetic_order": "antiferromagnetic"}, "run_times": {"this_property": ["HSE06 single point with band energies (36 atoms, 16 k-points, bands at 3 k-points, spin-polarised): 2.5 min on 32 vCPUs (Intel Xeon)."]}}